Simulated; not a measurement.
{"formula": "BaCaMgSbP", "space_group": "Cmc2_1", "property": "point defect", "of": {"defect": "La on Ca's site"}, "method": {"name": "r²SCAN+rVV10 supercell at one k-point, searched from several starting structures in PBEsol, corrected for its size, and set against HSE06's band edges", "program": "VASP 6.6.1, with our DFT code for the band edges and the permittivity, and pydefect 0.10.1 for the correction"}, "notes": ["Charges from +1 to −1 were calculated, in a supercell of 50 atoms whose images lie 11.8 Å apart. There, at one mean-value k-point, away from Γ, VASP relaxed ten defect structures with PBEsol, and then, with r²SCAN+rVV10, the best at each charge that the defect held. A relaxation stops, often at its first step in the second functional, once it is predicted to gain under 4 meV more in the first or 8 meV in the second, and that gain is counted. One that runs out of steps may have up to 50 meV left. The size correction (after Kumagai and Oba) uses a static permittivity of 13.8 to 16.6 by axis.", "Only the nearest neighbours are listed, so longer bonds may be left out.", "The remaining notes are on the crystal's structure and ground state.", "Without spin–orbit coupling, a narrow gap in r²SCAN+rVV10 of a compound of Sb, Te, Hg or Tl can be too wide as well as too narrow."], "caution": "Some of these results are doubtful; see the notes after them.", "values": {"host_band_gap_eV": 1.3, "stable_charges": [1, 0], "transition_levels": [{"charges": "+1/0", "above_valence_band_eV": 1.28, "below_conduction_band_eV": 0.02, "kind": "shallow donor"}], "formation_energy_with_fermi_level_at_valence_band_top_eV": {"+1": -0.6, "0": 0.68}, "formation_energy_with_fermi_level_in_mid_gap_eV": 0.05, "growth_for_these_energies": {"favours_the_defect": "most", "chemical_potentials_from_elements_at_0_K_eV": {"La": -1.1, "Ca": -0.64}, "in_equilibrium_with": ["the phases into which the crystal would decompose, in its place", "solid BaCaMgP₂ from OQMD", "solid BaCaMgSb₂ (structure by analogy)", "solid Ba₂Mg₁₇ from the Materials Project", "solid Ba₅Sb₃ from the Materials Project", "solid LaP from the Materials Project", "solid CaMg₂P₂ (structure by analogy)"]}}, "structure": {"cell": {"a": 4.514, "b": 17.364, "c": 7.668}, "sites": [["Ba", "4a", 0, 0.2166, 0], ["Ca", "4a", 0, 0.0333, 0.3654], ["Mg", "4a", 0, 0.4073, 0.1951], ["Sb", "4a", 0, 0.4344, 0.5741], ["P", "4a", 0, 0.1574, 0.6087]], "relaxed_in": "r²SCAN+rVV10", "starting_structure": "a calculated one from the Open Quantum Materials Database"}, "ground_state": {"method": "r²SCAN+rVV10", "program": "our DFT code", "energy_above_hull_meV_per_atom": 21, "magnetic_order": "none"}, "notes_on_the_results": {"notes": ["Aligned by the mean electrostatic potential, HSE06's valence-band top lies 0.21 eV below r²SCAN+rVV10's, and its conduction-band bottom 0.09 eV above r²SCAN+rVV10's, whose gap is 1.00 eV with the supercell's settings. These values leave out spin–orbit coupling, which narrows the ground state's gap by 0.08 eV. Unless it is said below, a deep level stays put while those edges move, so its depth changes by that edge's shift.", "The level (+1/0) is shallow: no deeper state of its electron was found by a search that began in PBEsol, and a hydrogen-like model with a calculated band mass of 0.35 free-electron masses binds it by roughly 0.02 eV.", "At a charge of +1, it has 1 P at 2.85 Å, 4 Sb at 3.23 to 3.26 Å and 2 Mg at 3.42 Å, where Ca had 1 P at 2.85 Å, 4 Sb at 3.22 to 3.26 Å and 2 Mg at 3.40 Å.", "These energies put the crystal 21 meV per atom above its competing phases of other formulas, which is within the functional's error, so it is taken as level with them, which narrows the chemical potentials' range or fixes them.", "Where La has a partly filled d or f shell, its levels are less sure, since r²SCAN misplaces such a shell. At a charge of −1 the extra electrons spread widely from each of the search's usual starting structures that settled in PBEsol, whose conduction band lies too low. So four distorted starting structures were relaxed again at a k-point where that band lies 0.14 eV higher. None gave a settled structure with those electrons localised in the gap. A DX centre isn't ruled out.", "With the Fermi level at the valence-band top, the formation energy is 2.63 eV at a charge of −1. By these runs that charge is never stable, and in a larger cell the defect may not keep it.", "With the Fermi level less than 0.60 eV above the valence-band top its energy is below zero, so it would form until it had pushed the Fermi level back."], "on_the_method": {"known_error": "Twenty donors' levels were 0.15 eV from measured ones on average, but the seven deeper than 0.1 eV were 0.4 off and the worst 1.4; formation energies were 0.5 eV off for Schottky and Frenkel pairs, nearly all in halides, and a like calculation of neutral oxygen vacancies was 0.8 eV off."}}, "run_times": {"this_property": ["Our DFT code, r²SCAN single point, 2 runs (10 atoms): 9 s (36 k-points) and 18 s (160 k-points) on 4 vCPUs (AMD EPYC).", "Our DFT code, r²SCAN single point with band energies, 2 runs (10 atoms, 36 k-points): 15 s (bands at 17 k-points) and 26 s (bands at 62 k-points) on 4 vCPUs (AMD EPYC).", "Our DFT code, HSE06 single point with band energies (10 atoms, 48 k-points, bands at 1 k-point): 1.9 min on 16 vCPUs (Intel Xeon).", "Our DFT code, r²SCAN single point with band energies (10 atoms, 80 k-points, bands at 4 k-points): 23 s on 4 vCPUs (Intel Xeon).", "Our DFT code, r²SCAN DFPT Γ-point phonons, permittivity and Born charges with their ground state (10 atoms, 80 k-points, 270-point k-mesh for the density and further k-points of its own for the field's response): 2.5 min on 16 vCPUs (Intel Xeon).", "pydefect, finite-size charge corrections, 10 runs: 1 to 3 s each on 4 vCPUs (AMD EPYC), summing to 19 s.", "Its runs, timed or not, include those on the perfect crystal, and any on an element, but not those behind its hull of competing phases."]}}